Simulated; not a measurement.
{"material": "LaMgRh", "space_group": "Pnma (62)", "method": "Plane-wave PAW DFT in our DFT code, on a perfect, fully ordered crystal, which may really be disordered, or stable only at another pressure or temperature. The main method, r²SCAN, relaxed it at 0 K within its space group, and searched its primitive cell for a lower electronic or magnetic state. Its Fermi surface is in r²SCAN, PBEsol, LAK (the meta-GGA of Lebeda, Aschebrock and Kümmel), HSE06 and r²SCAN with spin–orbit coupling, all from that structure and any moments, with no further search. Spin–orbit coupling is left out unless it's named. The interpolated bands were cut into sheets at a row of energies, for a thermal mean at 295 K, and Chambers's formula was summed over the electrons' semiclassical orbits on them, without magnetic breakdown. Except in any section on phonons, the scattering isn't calculated. Every state is assumed to have either the same mean free path λ or the same relaxation time, whose size then cancels from the weak-field Hall coefficient. In r²SCAN, PBEsol, LAK, HSE06 and r²SCAN with spin–orbit coupling the sheets are the program's coarser ones, since the run with the usual ones failed. The Hall tensors for assumed scattering in r²SCAN, PBEsol, LAK, HSE06 and r²SCAN with spin–orbit coupling, at 295 K, and any bands' parts of them, come instead from further runs, in which our own code summed the weak-field limit of Chambers's formula over the sheets' triangles, with no orbits. Those sheets were cut at the usual accuracy.", "definitions": "The Hall tensor R is that of E = (R B) × J, and is negative for electrons. Its mean is a third of its trace. The Hall density is 1/|eR|, from that mean, and counts the carriers only for a single round pocket. ρλ is the resistivity times an equal path, and its mean is that of the mean conductivity. The Hall mobility is the size of the mean R over the mean resistivity, so in an anisotropic metal it mixes directions. It's left out where the anisotropy is extreme, or puts it above the mobility for every choice of axes. The ballistic conductance is per area of the named plane. x lies along a, y in the plane of a and b, and z at right angles to both.", "tests": "Our tests, as shares of a Hall tensor's largest component (or of 0.5e-10 m³/C, if that is more), for assumed scattering: in the main method, finer meshes and sheets moved about 4,000 metals' tensors at 0 K by a median 0.3%, about one in 100 by over 10%, and the worst by 56%. Our own sum over the triangles stands in for the orbits where the usual sheets failed, where ρλ differs over tenfold between directions, or where the tensors at 0 and 295 K lie very far apart. In PBEsol, VASP with BoltzTraP2 repeated 131 cells of up to 8 atoms within a median 2.5% for equal paths and 5% for equal times, though a tenth were over about 20% off, and the worst 73%. The finer settings moved the mean transverse magnetoresistance at 100 T nm by a median 0.3% of itself and up to 20%, where it's over 0.001%. HSE06's k-mesh is twice as coarse as the others', and neither it nor the phonons' meshes were tested.", "lab_check": "Our Hall coefficients missed their lab check, which was fixed beforehand for equal paths. In 15 nonmagnetic compounds at room temperature, two of them silicides and none an aluminide, the main method's differed from the measured ones by a median 59%, with one sign wrong, and 5 of 14 elements' signs were wrong too. For equal times the compounds' differed by 57%, with no sign wrong. With the phonons' own scattering they differed by 39%, with no sign wrong, in the 14 that gave a value. Most of the measurements are of films or were read off figures, and three doubtful ones were left out. Other studies of three of our worst misses, which we looked for only afterwards, differ from those used by up to tenfold and lie nearer to ours, so these figures may overstate our errors up to twofold.", "doubts": ["Some of these results are doubtful; see the notes after them."], "with_the_phonons'_scattering": "Its phonons weren't calculated, so its stability is unchecked too.", "Hall_coefficient_at_295_K_for_assumed_scattering_1e-10_m3_C": {"r²SCAN": {"equal_mean_free_paths": {"field along a": -5.25, "field along b": -4.04, "field along c": 0.414, "mean": -2.96}, "equal_relaxation_times": {"field along a": -2.96, "field along b": -2.27, "field along c": 2.75, "mean": -0.825}}, "PBEsol": {"equal_mean_free_paths": {"field along a": -4.79, "field along b": -4.83, "field along c": 0.29, "mean": -3.11}, "equal_relaxation_times": {"field along a": -3.02, "field along b": -2.17, "field along c": 3.15, "mean": -0.681}}, "LAK": {"equal_mean_free_paths": {"field along a": -5.93, "field along b": -3.81, "field along c": 0.451, "mean": -3.1}, "equal_relaxation_times": {"field along a": -2.94, "field along b": -2.24, "field along c": 2.11, "mean": -1.02}}, "HSE06": {"equal_mean_free_paths": {"field along a": -7.33, "field along b": -5.72, "field along c": -0.264, "mean": -4.44}, "equal_relaxation_times": {"field along a": -3.07, "field along b": -3.23, "field along c": 2.96, "mean": -1.11}}, "r²SCAN with spin–orbit coupling": {"equal_mean_free_paths": {"field along a": -4.52, "field along b": -6.04, "field along c": 0.853, "mean": -3.23}, "equal_relaxation_times": {"field along a": -1.01, "field along b": -3.91, "field along c": 3.06, "mean": -0.618}}}, "its_mean_for_equal_paths": {"sign": "All 5 methods with a value have it negative, though they share that assumption.", "range_across_methods_1e-10_m3_C": 1.48, "as_percent_of_their_mean_size": 44.0}, "from_that_mean": {"r²SCAN": {"sign": "as of electrons", "Hall_density_1e22_per_cm3": 2.11, "Hall_density_per_atom": 0.476, "Hall_mobility_for_each_nm_of_path_cm2_V_s": 1.09}, "PBEsol": {"sign": "as of electrons", "Hall_density_1e22_per_cm3": 2.01, "Hall_density_per_atom": 0.453, "Hall_mobility_for_each_nm_of_path_cm2_V_s": 1.13}, "LAK": {"sign": "as of electrons", "Hall_density_1e22_per_cm3": 2.02, "Hall_density_per_atom": 0.455, "Hall_mobility_for_each_nm_of_path_cm2_V_s": 1.15}, "HSE06": {"sign": "as of electrons", "Hall_density_1e22_per_cm3": 1.41, "Hall_density_per_atom": 0.318, "Hall_mobility_for_each_nm_of_path_cm2_V_s": 1.64}, "r²SCAN with spin–orbit coupling": {"sign": "as of electrons", "Hall_density_1e22_per_cm3": 1.93, "Hall_density_per_atom": 0.436, "Hall_mobility_for_each_nm_of_path_cm2_V_s": 1.14}}, "by_band_in_r²SCAN_for_equal_paths": {"about": "The bands near the Fermi level, upwards in energy, but for those with next to no part. Two that a screw axis sticks together on a face of the zone count as one.", "bands": [{"percent_of_the_conductivity": 1.5, "part_of_the_mean_Hall_coefficient_1e-10_m3_C": 1.59}, {"percent_of_the_conductivity": 55.6, "part_of_the_mean_Hall_coefficient_1e-10_m3_C": -0.284}, {"percent_of_the_conductivity": 28.0, "part_of_the_mean_Hall_coefficient_1e-10_m3_C": 1.18}, {"percent_of_the_conductivity": 14.7, "part_of_the_mean_Hall_coefficient_1e-10_m3_C": -5.3}, {"percent_of_the_conductivity": 0.1, "part_of_the_mean_Hall_coefficient_1e-10_m3_C": -0.142}]}, "magnetoresistance": {"about": "The rise of the resistivity in a field, in % and to no finer than 0.001, for equal paths. It depends only on the field times the path. A mean is over fields and currents along x, y and z. These values have no lab check.", "transverse_mean": {"r²SCAN": {"100 T nm": 4.0, "1000 T nm": 61.0}, "PBEsol": {"100 T nm": 3.9, "1000 T nm": 63.0}, "LAK": {"100 T nm": 3.8, "1000 T nm": 59.0}, "HSE06": {"100 T nm": 3.3, "1000 T nm": 56.0}, "r²SCAN with spin–orbit coupling": {"100 T nm": 4.4, "1000 T nm": 80.0}}, "longitudinal_mean": {"r²SCAN": {"100 T nm": 1.7, "1000 T nm": 26.0}, "PBEsol": {"100 T nm": 1.7, "1000 T nm": 28.0}, "LAK": {"100 T nm": 1.6, "1000 T nm": 25.0}, "HSE06": {"100 T nm": 1.4, "1000 T nm": 25.0}, "r²SCAN with spin–orbit coupling": {"100 T nm": 1.5, "1000 T nm": 18.0}}, "in_r²SCAN_at_100_T_nm": {"field along x": {"current along x": 1.8, "current along y": 2.3, "current along z": 4.7}, "field along y": {"current along x": 4.0, "current along y": 1.1, "current along z": 4.7}, "field along z": {"current along x": 5.4, "current along y": 2.7, "current along z": 2.1}}}, "Fermi_surface": {"r²SCAN": {"rho_lambda_1e-16_ohm_m2": {"along a": 29.3, "along b": 19.0, "along c": 43.0, "mean": 27.3}, "mean_speed_1e5_m_s": 3.52, "ballistic_conductance_1e15_S_m2": {"(001)": 0.197, "(100)": 0.259, "(010)": 0.341, "(110)": 0.324, "(101)": 0.256, "(011)": 0.338, "(111)": 0.321}}, "PBEsol": {"rho_lambda_1e-16_ohm_m2": {"along a": 29.3, "along b": 19.4, "along c": 42.6, "mean": 27.4}, "mean_speed_1e5_m_s": 3.32, "ballistic_conductance_1e15_S_m2": {"(001)": 0.198, "(100)": 0.259, "(010)": 0.337, "(110)": 0.321, "(101)": 0.256, "(011)": 0.334, "(111)": 0.317}}, "LAK": {"rho_lambda_1e-16_ohm_m2": {"along a": 29.3, "along b": 18.4, "along c": 42.8, "mean": 26.9}, "mean_speed_1e5_m_s": 3.58, "ballistic_conductance_1e15_S_m2": {"(001)": 0.199, "(100)": 0.26, "(010)": 0.349, "(110)": 0.331, "(101)": 0.257, "(011)": 0.345, "(111)": 0.328}}, "HSE06": {"rho_lambda_1e-16_ohm_m2": {"along a": 30.0, "along b": 18.4, "along c": 43.0, "mean": 27.0}, "mean_speed_1e5_m_s": 4.15, "ballistic_conductance_1e15_S_m2": {"(001)": 0.199, "(100)": 0.257, "(010)": 0.349, "(110)": 0.33, "(101)": 0.254, "(011)": 0.346, "(111)": 0.327}}, "r²SCAN with spin–orbit coupling": {"rho_lambda_1e-16_ohm_m2": {"along a": 30.8, "along b": 19.3, "along c": 46.4, "mean": 28.3}, "mean_speed_1e5_m_s": 3.43, "ballistic_conductance_1e15_S_m2": {"(001)": 0.181, "(100)": 0.247, "(010)": 0.332, "(110)": 0.315, "(101)": 0.243, "(011)": 0.329, "(111)": 0.312}}}, "at_0_K": {"Hall_coefficient_1e-10_m3_C": {"r²SCAN": {"equal_mean_free_paths": {"field along a": -3.47, "field along b": 6.34, "field along c": 1.5, "mean": 1.46}, "equal_relaxation_times": {"field along a": -2.88, "field along b": -1.02, "field along c": 3.77, "mean": -0.045}}}, "largest_change_of_a_component_with_finer_meshes_and_sheets_in_r²SCAN": {"equal_mean_free_paths": {"1e-10_m3_C": 0.073, "percent_of_the_largest_component": 1.1}, "equal_relaxation_times": {"1e-10_m3_C": 0.05, "percent_of_the_largest_component": 1.3}}}, "copper_calculated_likewise": {"Hall_coefficient_at_295_K_1e-10_m3_C": {"with_the_phonons'_scattering": {"r²SCAN": -0.399, "PBEsol": -0.389, "RPBE": -0.477}, "equal_mean_free_paths": {"r²SCAN": -0.357, "PBEsol": -0.358, "LAK": -0.35, "HSE06": -0.375}, "equal_relaxation_times": {"r²SCAN": -0.452, "PBEsol": -0.453, "LAK": -0.444, "HSE06": -0.472}}, "transverse_magnetoresistance_at_100_T_nm_percent": {"r²SCAN": 0.027, "PBEsol": 0.027, "LAK": 0.027, "HSE06": 0.028}}, "structure_in_r²SCAN": {"conventional_cell": {"lengths_A": [7.6536, 4.1793, 16.9408], "angles_deg": [90.0, 90.0, 90.0]}, "primitive_vectors_A": [[7.6536, 0.0, 0.0], [0.0, 4.1793, 0.0], [0.0, 0.0, 16.9408]], "fractional_sites": [["La", 0.0479, 0.25, 0.2192], ["La", 0.4521, 0.75, 0.7192], ["La", 0.9521, 0.75, 0.7808], ["La", 0.5479, 0.25, 0.2808], ["La", 0.1664, 0.25, 0.4384], ["La", 0.3336, 0.75, 0.9384], ["La", 0.8336, 0.75, 0.5616], ["La", 0.6664, 0.25, 0.0616], ["Mg", 0.1337, 0.25, 0.6481], ["Mg", 0.3663, 0.75, 0.1481], ["Mg", 0.8663, 0.75, 0.3519], ["Mg", 0.6337, 0.25, 0.8519], ["Mg", 0.4947, 0.25, 0.5631], ["Mg", 0.0053, 0.75, 0.0631], ["Mg", 0.5053, 0.75, 0.4369], ["Mg", 0.9947, 0.25, 0.9369], ["Rh", 0.2439, 0.25, 0.0619], ["Rh", 0.2561, 0.75, 0.5619], ["Rh", 0.7561, 0.75, 0.9381], ["Rh", 0.7439, 0.25, 0.4381], ["Rh", 0.255, 0.25, 0.8136], ["Rh", 0.245, 0.75, 0.3136], ["Rh", 0.745, 0.75, 0.1864], ["Rh", 0.755, 0.25, 0.6864]]}, "notes_on_the_results": {"doubts": ["In r²SCAN its ρλ differs 2.3-fold between directions, so a polycrystal's Hall coefficient can lie far from this mean."]}, "run_times": ["r²SCAN relaxation of the crystal, with a search for lower electronic states, in our DFT code (24 atoms): 645 s on 32 vCPUs (Intel Xeon).", "r²SCAN Fermi sheets at 295 K, with their orbits in a magnetic field, in our DFT code, in which at least one calculation stopped for want of memory: 449 s on 16 vCPUs (AMD EPYC).", "r²SCAN Fermi sheets at 295 K, with their orbits in a magnetic field, in our DFT code (24 atoms): 666 s on 16 vCPUs (AMD EPYC 9755).", "r²SCAN Fermi sheets at 0 K, with their orbits in a magnetic field, in our DFT code, 2 runs (24 atoms): 257 to 284 s each on 16 vCPUs (AMD EPYC, AMD EPYC 9755).", "PBEsol Fermi sheets at 295 K, with their orbits in a magnetic field, in our DFT code, in which at least one calculation stopped for want of memory: 672 s on 16 vCPUs (AMD EPYC 9755).", "PBEsol Fermi sheets at 295 K, with their orbits in a magnetic field, in our DFT code (24 atoms): 629 s on 16 vCPUs (Intel Xeon).", "LAK Fermi sheets at 295 K, with their orbits in a magnetic field, in our DFT code, in which at least one calculation stopped for want of memory: 529 s on 16 vCPUs (AMD EPYC).", "LAK Fermi sheets at 295 K, with their orbits in a magnetic field, in our DFT code (24 atoms): 865 s on 16 vCPUs (Intel Xeon).", "HSE06 Fermi sheets at 295 K, with their orbits in a magnetic field, in our DFT code, in which at least one calculation stopped for want of memory: 1,350 s on 16 vCPUs (Intel Xeon).", "HSE06 Fermi sheets at 295 K, with their orbits in a magnetic field, in our DFT code (24 atoms): 483 s on 16 vCPUs (Intel Xeon).", "r²SCAN with spin–orbit coupling Fermi sheets at 295 K, with their orbits in a magnetic field, in our DFT code, in which at least one calculation stopped for want of memory: 566 s on 16 vCPUs (Intel Xeon).", "r²SCAN with spin–orbit coupling Fermi sheets at 295 K, with their orbits in a magnetic field, in our DFT code (24 atoms): 322 s on 16 vCPUs (Intel Xeon).", "r²SCAN Fermi sheets at 295 K, for the sum over their triangles, in our DFT code (24 atoms): 3,200 s on 16 vCPUs (AMD EPYC).", "PBEsol Fermi sheets at 295 K, for the sum over their triangles, in our DFT code (24 atoms): 2,350 s on 16 vCPUs (AMD EPYC).", "LAK Fermi sheets at 295 K, for the sum over their triangles, in our DFT code (24 atoms): 3,570 s on 16 vCPUs (AMD EPYC).", "HSE06 Fermi sheets at 295 K, for the sum over their triangles, in our DFT code (24 atoms): 3,008 s on 16 vCPUs (AMD EPYC).", "r²SCAN with spin–orbit coupling Fermi sheets at 295 K, for the sum over their triangles, in our DFT code, in which at least one calculation stopped for want of memory: 588 s on 16 vCPUs (Intel Xeon).", "r²SCAN with spin–orbit coupling Fermi sheets at 295 K, for the sum over their triangles, in our DFT code (24 atoms): 3,186 s on 32 vCPUs (AMD EPYC)."]}